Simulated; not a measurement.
{"formula": "BiScS3", "space_group": "R3c", "property": "barrier to an atom's migration", "of": {"atom": "S", "mechanism": "interstitial", "path": "the easiest"}, "method": {"name": "HSE06 in a supercell, on paths from nudged elastic bands in the learned potential PET-MAD", "program": "The DFT code, with UPET 0.3.1 and ASE 3.30 for the paths", "known_error": "In our tests on 21 barriers of charged defects in insulators, nearly all of them vacancies, HSE06 missed the measured one by 0.16 eV on average and was too low in 17, where r²SCAN missed by 0.13 eV; none of those defects was neutral."}, "notes": ["The barrier is the least energy, above the lowest form of one isolated interstitial, at which the hops that were found join into an endless path. The energy to make the interstitial, its binding to other defects, and zero-point motion are left out.", "The supercell has 80 atoms and repeats every 13.7 Å, with the crystal's lattice held. The supercell is neutral, but its interstitial may pass charge to the crystal's bands, and a real one may be charged. The lattice is r²SCAN's, and HSE06's own could give another barrier.", "The potential's own figures, the hops' lengths and the size corrections come from structures that the learned potential PET-MAD relaxed and DFT didn't. The potential was trained on r²SCAN.", "Each energy has its own size correction, for the strain between the defect and its periodic copies, which the potential finds in a cell of 320 atoms.", "HSE06 samples the supercell's whole zone with one special k-point.", "The limiting hop is that of DFT's path, and needn't be the one that sets the potential's own barrier.", "For such a defect a potential can be much farther from DFT than for a simple ion in a salt.", "The search follows a limited number of forms and hops, and can miss a lower path.", "Fixed settings of the search for hops, unless a run says otherwise: BFGS relaxes the defect's forms to 0.015 eV/Å or for 150 steps, whichever comes first. Each hop is first relaxed halfway along, in up to 5 of the roomiest ways past the atoms in between. Only hops that may bear on a barrier, and a few more, get a band, by one of those ways. Another way gets one only if its middle lies below that band's top, so a lower way can be missed. A band starts with 5 to 9 images between its ends, and has springs of 1 eV/Å² and the improved tangent. FIRE moves it to 0.3 eV/Å or for 25 steps, and then, with its top image climbing and looser limits for the others, to 0.04 eV/Å or for 80 steps. A band that passes a resting place is split there. A top image that hasn't settled is then moved on its own, by BFGS. A hop is given up if its ends relax to other places, if over 0.12 eV/Å is left on its top image, or if an atom jumps over 2.2 Å between images. In a larger cell BFGS relaxes each form and saddle to 0.01 eV/Å or for 110 steps, with a saddle kept from moving along its unstable mode, or along its band if none is found. It counts as lost there if its fastest atom's distance to one of its 4 nearest neighbours changes by over 0.3 Å. Any band still running 120 minutes into the search is stopped, and so is any relaxation at 180 minutes.", "Fixed settings of the denser bands in PET-MAD: up to 12 hops that still have no saddle, and may decide the easiest path or the barrier that was asked for, get such bands from two starts, and keep the lower. Those have 7 to 35 images between their ends, whatever number the run has set, and springs of 5 eV/Å². FIRE moves them whole for up to 250 steps, and only then do their top images climb, by BFGS. They are given up 220 minutes into the search, and in this potential the search's other two limits on time are 180 minutes longer than usual.", "Fixed settings of DFT's correction of a hop: it takes up to 10 quasi-Newton steps, which start from the potential's force constants and move no atom over 0.2 Å. They end once the next is predicted to change the energy by under 0.02 eV, or 0.06 after the last that is allowed, and that change is added. A saddle whose first forces reach 0.15 eV/Å (rms) is also tested by a step off it, if any step is left. HSE06 takes its own such steps after the semilocal functional's, from that one's geometry and force constants wherever it has settled the cell.", "The values leave out spin–orbit coupling.", "The remaining notes are on the crystal's structure and ground state.", "Without spin–orbit coupling, the gap in r²SCAN of a compound of Pb, Bi or Po can be far wider than the real one, as it is in PbTe and Bi₂Te₃.", "With spin–orbit coupling a gap in r²SCAN is usually too narrow, so it needn't be nearer the real one than the gap without."], "caution": "Some of these results are doubtful; see the notes after them.", "values": {"barrier_eV": 0.48, "path_crosses_the_crystal": "along ⟨−1 1 1⟩, or along a like direction in a separate row", "hops_calculated_in_DFT": [{"between": "form A and form B", "only_turns_in_place": true, "atoms_move_by_Å": [1.08, 0.99], "saddle_above_the_lowest_form_eV": 0.48}, {"between": "form A and form B", "atoms_move_by_Å": [2.64, 1.05, 0.95], "saddle_above_the_lowest_form_eV": 0.48}, {"between": "form A and form A", "atoms_move_by_Å": [1.88, 1.09, 1.05], "saddle_above_the_lowest_form_eV": 0.51}], "energy_above_the_lowest_form_eV": {"form A": 0.0, "form B": 0.47}, "neighbours_of_the_atom_that_moves_farthest": {"at_the_limiting_saddle": "1 Sc at 2.48 Å, 1 Bi at 2.95 Å and 1 S at 2.06 Å", "nearest_other_atom_there": "S at 3.16 Å", "nearest_Sc_there_had_they_not_moved": "2.34 Å"}, "size_correction_in_the_barrier_eV": -0.03, "by_the_learned_potential_alone": {"barrier_eV": 0.47, "energies_along_the_limiting_hop_without_size_correction_eV": [0.0, 0.03, 0.09, 0.23, 0.4, 0.47, 0.32, 0.21, 0.12, 0.06, 0.02, 0.01, 0.07, 0.16, 0.26, 0.34, 0.42, 0.49, 0.49, 0.48], "limiting_hop_bows_by_Å": 0.5}}, "structure": {"cell": {"a": 6.83, "c": 17.834}, "sites": [["Bi", "6a", 0, 0, 0], ["Sc", "6a", 0, 0, 0.1996], ["S", "18b", 0.0614, 0.3481, 0.2727]], "relaxed_in": "r²SCAN", "starting_structure": "a calculated one, made by putting other elements into a structure from the Materials Project or the Crystallography Open Database and relaxing it with the learned potential PET-OMat"}, "ground_state": {"method": "r²SCAN", "program": "dft", "energy_above_hull_meV_per_atom": 38, "magnetic_order": "none"}, "notes_on_the_results": {"notes": ["As the potential relaxes it, without DFT, the interstitial can rest in several forms. Form A is a pair of S atoms 2.07 Å apart, in place of one on a site of S. Form B, which is 0.46 eV higher, is a pair of S atoms 2.07 Å apart, in place of one on a site of S. Form C, which is 0.51 eV higher, is a pair of S atoms 2.04 Å apart, in place of one on a site of S.", "In the potential, and before any correction for the cell's size, the limiting hop has a resting place on the way, 0.47 eV below the saddle.", "For comparison, r²SCAN by the DFT code puts the limiting saddle 0.53 eV above the same form of the interstitial, with the same correction for the cell's size, where HSE06 has 0.48. r²SCAN's forces were already small for the interstitial, which it left as the potential had relaxed it.", "The interstitial and the saddle were both started with a spin, and ended with none.", "On the interstitial as the potential had relaxed it, HSE06 found forces of 0.12 eV/Å (rms), and took 1 step, which moved atoms by up to 0.06 Å. On the saddle as r²SCAN had relaxed it, HSE06 found forces of 0.11 eV/Å (rms), and took 1 step, which moved atoms by up to 0.07 Å.", "Of 26 candidate hops, the potential has a finished band for 13. The search dropped 4 of the 26 beforehand, for lying over about 5 eV halfway or for sliding to another resting place. With no correction for the cell's size, it has the limiting hop's top at 0.49 eV. The lowest hops that this calculation left to the potential are one from form A to form B, in which 3 atoms move together, by 2.91, 1.09 and 0.95 Å, with its top at 0.51 eV; one from form B to form C, of 1.60 Å, at 0.73 eV; one from form A to form B, in which 3 atoms move together, by 2.96, 1.09 and 0.95 Å, at 0.77 eV. Those with no finished band include one from form A to form C, in which 3 atoms move, by 1.83, 1.09 and 1.00 Å, whose roughly relaxed middle lies at 0.53 eV.", "HSE06's barrier was sought only for the easiest path. In the semilocal functional, the easiest path takes 0.45 eV, and joining hops into one network in all three directions takes 0.53 eV, by a calculation that rests partly on structures which only the potential relaxed.", "In the supercell the potential has 0.47 eV for the saddle that limits its own easiest path, and on the same structures, with no atom moved, a second potential, PET-OMat, has 0.46 eV."]}, "run_times": {"this_property": ["HSE06 single point (10 atoms, 3×3×3 k-mesh): 10 s on 16 vCPUs (AMD EPYC).", "HSE06 single point, 12 runs (81 atoms, 1 k-point, spin-polarised): 1.7 to 2.2 min each on 32 vCPUs (AMD EPYC), summing to 23 min.", "The learned potential PET-MAD, relaxations and nudged elastic bands for an interstitial's hops, then single points of the smaller cell in PET-OMat (81 atoms, at least 13 paths, minima and saddles relaxed again with 321 atoms): 1.8 h on 16 vCPUs (AMD EPYC).", "The learned potential PET-MAD, finite-difference Hessian to precondition DFT's steps, 5 runs (81 atoms): 49 to 70 s each on 4 vCPUs (AMD EPYC), summing to 4.6 min.", "r²SCAN single point, 9 runs (81 atoms, 1 k-point, spin-polarised): 19 to 25 s each on 16 vCPUs (AMD EPYC), summing to 3.3 min.", "Together these used 42 vCPU-hours."]}}